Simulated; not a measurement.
{"material": "amorphous SiO₂/largely crystalline HfO₂ with an oxide layer of 50% Ge and 50% Lu, at 10.9×10¹⁴ cations/cm²", "family": "thinner and thicker dipole layers between amorphous silica and largely crystalline hafnia", "design": {"dopant": "Ge", "codopant": "Lu", "share": 50, "cations": 12}, "added_cations_1e14_per_cm2": {"Ge": 5.44, "Lu": 5.44}, "method": "Learned potentials made this structure. NEP89 quenched the two films, and PET-MAD relaxed them, and then, with every mass set to 25 u, melted the middle of the stack at 5000 K, held it at 3200 K for 4.5 ps, cooled it to 1400 K in 9 ps and then to 100 K, and relaxed it. r²SCAN at 500 eV (PAW, Γ point, dipole correction) then relaxed it for up to 12 steps, towards 0.12 eV/Å. Atoms tagged 0 stayed where the potentials put them, and those tagged 2 moved as one body. The undoped stacks' and crystalline oxides' values were calculated beforehand in the DFT code, with the same PAW files. A threshold shift is the vacuum step of a blank, which is the same stack with a layer of HfO₂, less this stack's. The blank's layer has as many cations as this one. What HSE06 adds to the blank is taken from a blank with eight. No cell was tested for whether bonds still join the silica to the hafnia.", "check_against_measurements": "At this dose the method failed its check. With La, Al and Y, mean shifts from the blank were 0.37 V off, where predicting no shift gives 0.29, though the three came out in the measured order. From the stack with no layer, which wasn't the check's zero, they were 0.20 V off. The measured values were interpolated or scaled from other doses, and the other elements and quantities are unchecked at this one. No measured shift was compared for Ge. No measured shift was compared for Lu.", "limits": "There is no silicon channel, gate metal or fixed charge, and the layer was put at the interface by hand. The potentials have no explicit long-range electrostatics. PET-MAD's energies favour large dipoles more than r²SCAN's do, so it probably exaggerates differences between layers. The slab's free faces can set its gap. The melt's height is fixed by an assumed volume for each oxide, which the added thickness mostly repeats.", "note": "This is one small glass. Its step scatters from glass to glass by 0.6 to 1.2 V, depending on the layer, so only the mean of many is a prediction. A state's shares are as the DFT code divides it among the atoms, and another division would give other shares.", "zero_of_the_shifts": "The blank only adds HfO₂ to HfO₂, which should shift nothing, yet its vacuum step lies 0.41 ± 0.05 V from that of the stack with no layer, for an unknown cause. So the zero of these shifts is unsure by about that much, and those from the blank were mostly more negative than the measured ones. This layer's mean shift is negative from the blank and positive from the stack with no layer, so the calculation doesn't show which way it moves a threshold.", "threshold_shift_of_all_cells_V": {"mean": -0.181, "standard_error": 0.082, "cells": 127, "mean_from_the_stack_with_no_layer": 0.219}, "r2SCAN": {"vacuum_step_hafnia_less_silica_eV": -2.226, "slab_gap_eV": 3.685, "highest_filled_state_shares": {"Si": 0.03, "O": 0.88, "Hf": 0.0, "Lu": 0.09, "Ge": 0.0}, "lowest_empty_state_shares": {"Si": 0.01, "O": 0.56, "Hf": 0.26, "Lu": 0.07, "Ge": 0.11}, "threshold_shift_V": 0.721, "largest_force_left_eV_per_angstrom": 0.096, "dopants": {"Ge": {"effective_coordination_number": 4.26, "oxygen_bond_angstrom": 1.783, "share_of_its_oxygens_on_Si": 0.14, "share_of_its_oxygens_on_Hf": 0.55}, "Lu": {"effective_coordination_number": 4.84, "oxygen_bond_angstrom": 2.182, "share_of_its_oxygens_on_Si": 0.45, "share_of_its_oxygens_on_Hf": 0.3}}, "Si_O_Si_bridges": 44, "oxygens_on_one_Si": 9, "O_O_bonds": 0}, "structure_from_the_learned_potentials": {"cell_angstrom": [10.5, 10.5, 30.0], "elements": "Si O Si O O O O O O Si O O Si O O O Si O O O Si O O O Si O O O O O Si O Si Si Si Si Si Si O O O O O Si Si O O O Si O O Si O Si Si O O Si O Si O O O O Si O O O O O Si O O Hf O O O O O O O O Hf Hf O Hf O O Hf O O O O O O O O O Hf Hf Hf Hf Hf Hf Hf O Hf O O O O O Hf Hf Hf Hf O O O Hf O O O Hf O O O Hf O O O O O Hf Hf O O O O Hf O Hf O O O O Lu Lu O O Ge O Lu O O Ge Lu O O O O O O O Ge O O Ge O O O Ge Lu O Lu Ge O", "tags": "001010011000010001111111000001010000111000110110110101100110010001101110211221221112112121212112221212111221111211212211222211222212122112121221111111111111111111111111111111111", "positions_angstrom": [[4.132, 8.754, 5.735], [2.688, 8.373, 5.034], [10.146, 9.328, 12.212], [7.721, 10.191, 6.097], [9.112, 9.773, 13.439], [3.812, 10.216, 6.343], [1.936, 1.716, 5.854], [3.972, 2.725, 10.04], [5.311, 1.596, 12.739], [5.612, 3.394, 6.447], [0.353, 2.418, 7.944], [10.269, 0.332, 6.45], [8.254, 7.881, 8.271], [9.568, 2.59, 10.147], [8.756, 3.938, 7.706], [3.432, 5.638, 8.154], [9.342, 2.672, 8.537], [1.587, 1.795, 10.439], [1.023, 5.318, 12.31], [6.469, 2.28, 10.401], [4.008, 9.05, 10.81], [5.685, 4.766, 10.267], [7.79, 1.275, 12.501], [1.422, 6.334, 9.83], [0.407, 1.832, 6.405], [3.043, 1.366, 8.123], [9.001, 9.326, 8.254], [4.945, 4.82, 6.024], [0.233, 7.231, 5.355], [0.517, 7.944, 11.812], [9.237, 6.753, 5.794], [3.462, 7.922, 9.712], [8.638, 3.799, 6.079], [2.546, 6.866, 8.778], [3.883, 5.871, 6.599], [1.753, 7.31, 5.881], [0.574, 6.412, 11.235], [6.639, 2.274, 12.022], [3.506, 0.029, 10.301], [9.83, 2.774, 5.578], [2.514, 5.866, 5.703], [5.71, 3.415, 8.052], [0.101, 2.242, 12.604], [2.52, 9.7, 13.448], [7.04, 8.724, 5.877], [6.718, 3.828, 12.488], [0.58, 10.424, 15.855], [8.46, 1.379, 8.059], [5.432, 3.291, 9.63], [10.147, 0.071, 11.077], [4.424, 7.41, 6.623], [8.249, 7.015, 11.046], [5.634, 8.903, 5.073], [6.032, 5.152, 11.799], [0.087, 1.638, 11.061], [9.16, 6.843, 7.416], [8.917, 5.226, 5.366], [3.001, 1.446, 9.733], [7.672, 7.213, 9.574], [3.354, 1.25, 6.555], [6.888, 8.104, 7.399], [8.59, 8.489, 11.595], [7.098, 3.296, 5.782], [4.581, 2.198, 6.043], [8.854, 0.055, 7.209], [2.187, 1.403, 17.071], [4.906, 1.921, 15.418], [1.863, 7.658, 7.5], [7.066, 6.377, 11.955], [5.572, 9.104, 11.149], [4.251, 1.809, 13.94], [8.114, 7.74, 5.131], [9.22, 1.557, 24.912], [6.563, 3.58, 16.16], [8.092, 3.314, 19.374], [6.411, 1.555, 24.962], [9.221, 5.06, 24.91], [8.074, 8.533, 21.264], [1.481, 3.306, 23.151], [3.976, 8.556, 24.913], [4.67, 1.313, 19.641], [2.84, 1.576, 21.399], [3.911, 2.036, 17.683], [0.015, 10.304, 24.539], [7.548, 10.437, 19.46], [3.851, 3.218, 20.824], [3.971, 1.562, 24.908], [5.639, 4.826, 14.889], [7.848, 1.557, 23.439], [7.896, 1.615, 21.344], [4.012, 6.805, 22.954], [8.53, 10.183, 16.023], [9.226, 8.558, 24.913], [3.03, 5.087, 21.238], [6.041, 9.591, 14.552], [3.968, 5.06, 24.914], [6.41, 5.055, 24.964], [4.006, 3.313, 22.953], [7.15, 5.148, 19.555], [5.265, 6.806, 24.539], [6.847, 8.447, 19.465], [2.599, 5.058, 23.437], [9.572, 3.294, 20.776], [1.547, 5.045, 19.083], [4.053, 6.922, 20.83], [6.731, 3.307, 23.15], [0.018, 6.806, 24.535], [8.345, 6.83, 19.279], [0.86, 7.031, 19.437], [10.388, 1.513, 20.667], [5.049, 8.909, 20.258], [9.257, 3.305, 22.956], [9.662, 6.878, 20.846], [3.606, 10.268, 20.761], [7.848, 5.057, 23.439], [6.731, 1.828, 19.645], [9.26, 10.305, 22.955], [1.161, 5.057, 24.96], [0.038, 3.782, 18.569], [9.243, 10.401, 20.775], [1.16, 1.555, 24.966], [6.417, 8.558, 24.965], [6.734, 10.306, 23.147], [5.26, 3.307, 24.537], [1.477, 5.493, 17.198], [9.384, 1.682, 17.581], [6.736, 6.808, 23.152], [5.268, 10.305, 24.537], [1.484, 10.307, 23.151], [4.011, 10.303, 22.956], [6.367, 8.741, 17.562], [9.26, 6.808, 22.953], [5.717, 3.65, 20.25], [2.603, 8.558, 23.439], [2.597, 1.557, 23.44], [4.084, 10.309, 16.917], [8.199, 5.103, 21.316], [1.487, 6.808, 23.145], [0.208, 5.008, 20.776], [0.011, 3.305, 24.539], [0.988, 9.948, 13.133], [7.852, 8.557, 23.44], [1.167, 8.555, 24.962], [2.819, 8.426, 21.356], [4.191, 3.885, 16.892], [3.128, 0.676, 13.809], [1.972, 6.947, 15.909], [6.626, 0.454, 16.129], [2.588, 5.482, 14.492], [1.756, 8.64, 17.394], [4.138, 4.872, 14.027], [6.173, 2.074, 17.64], [4.974, 8.58, 16.034], [2.885, 3.35, 19.078], [8.344, 4.242, 16.788], [2.27, 10.192, 16.536], [1.213, 3.802, 13.647], [2.2, 10.068, 19.435], [0.022, 3.135, 15.379], [5.934, 6.588, 20.283], [4.038, 6.73, 16.376], [4.621, 5.544, 12.499], [10.019, 9.695, 18.609], [3.293, 8.861, 12.319], [1.028, 8.796, 19.163], [2.736, 8.975, 14.978], [9.51, 6.037, 10.922], [4.41, 5.49, 17.548], [0.07, 8.816, 20.818], [3.546, 6.112, 18.959], [6.139, 5.283, 17.744], [9.821, 3.306, 17.009], [6.992, 9.696, 12.609], [3.418, 3.223, 13.678], [9.346, 1.225, 14.189], [9.818, 0.071, 17.079], [7.57, 2.148, 15.176]]}, "structure_after_r2SCAN": {"cell_angstrom": [10.5, 10.5, 30.0], "elements": "Si O Si O O O O O O Si O O Si O O O Si O O O Si O O O Si O O O O O Si O Si Si Si Si Si Si O O O O O Si Si O O O Si O O Si O Si Si O O Si O Si O O O O Si O O O O O Si O O Hf O O O O O O O O Hf Hf O Hf O O Hf O O O O O O O O O Hf Hf Hf Hf Hf Hf Hf O Hf O O O O O Hf Hf Hf Hf O O O Hf O O O Hf O O O Hf O O O O O Hf Hf O O O O Hf O Hf O O O O Lu Lu O O Ge O Lu O O Ge Lu O O O O O O O Ge O O Ge O O O Ge Lu O Lu Ge O", "tags": "001010011000010001111111000001010000111000110110110101100110010001101110211221221112112121212112221212111221111211212211222211222212122112121221111111111111111111111111111111111", "positions_angstrom": [[4.132, 8.754, 5.735], [2.688, 8.373, 5.034], [10.212, 9.297, 12.129], [7.721, 10.191, 6.097], [9.177, 9.736, 13.354], [3.812, 10.216, 6.343], [1.936, 1.716, 5.854], [4.012, 2.729, 10.057], [5.426, 1.53, 12.65], [5.612, 3.394, 6.447], [0.353, 2.418, 7.944], [10.269, 0.332, 6.45], [8.254, 7.881, 8.271], [9.589, 2.573, 10.141], [8.756, 3.938, 7.706], [3.432, 5.638, 8.154], [9.342, 2.672, 8.537], [1.635, 1.781, 10.414], [1.06, 5.262, 12.263], [6.53, 2.302, 10.338], [4.068, 9.04, 10.744], [5.735, 4.786, 10.235], [7.901, 1.292, 12.386], [1.431, 6.312, 9.811], [0.407, 1.832, 6.405], [3.043, 1.366, 8.123], [9.001, 9.326, 8.254], [4.945, 4.82, 6.024], [0.233, 7.231, 5.355], [0.566, 7.885, 11.825], [9.237, 6.753, 5.794], [3.463, 7.933, 9.679], [8.638, 3.799, 6.079], [2.546, 6.866, 8.778], [3.883, 5.871, 6.599], [1.753, 7.31, 5.881], [0.6, 6.368, 11.21], [6.723, 2.276, 11.947], [3.586, 0.038, 10.286], [9.83, 2.774, 5.578], [2.514, 5.866, 5.703], [5.71, 3.415, 8.052], [0.161, 2.195, 12.539], [2.586, 9.719, 13.341], [7.04, 8.724, 5.877], [6.735, 3.822, 12.451], [0.677, 10.392, 15.749], [8.46, 1.379, 8.059], [5.457, 3.309, 9.618], [10.212, 0.032, 10.983], [4.424, 7.41, 6.623], [8.293, 6.993, 10.998], [5.634, 8.903, 5.073], [6.087, 5.17, 11.76], [0.131, 1.607, 11.0], [9.16, 6.843, 7.416], [8.917, 5.226, 5.366], [3.054, 1.447, 9.724], [7.672, 7.16, 9.547], [3.354, 1.25, 6.555], [6.888, 8.104, 7.399], [8.667, 8.484, 11.475], [7.098, 3.296, 5.782], [4.581, 2.198, 6.043], [8.854, 0.055, 7.209], [2.304, 1.415, 16.875], [4.978, 1.918, 15.301], [1.863, 7.658, 7.5], [7.142, 6.372, 11.955], [5.639, 9.053, 11.044], [4.343, 1.797, 13.818], [8.114, 7.74, 5.131], [9.358, 1.61, 24.712], [6.688, 3.609, 16.005], [8.189, 3.354, 19.178], [6.549, 1.608, 24.762], [9.359, 5.112, 24.71], [8.182, 8.585, 21.068], [1.619, 3.359, 22.95], [4.114, 8.609, 24.713], [4.782, 1.361, 19.46], [2.978, 1.627, 21.21], [4.003, 2.081, 17.497], [0.153, 10.357, 24.339], [7.641, 10.478, 19.26], [3.967, 3.277, 20.626], [4.109, 1.615, 24.708], [5.718, 4.871, 14.79], [7.986, 1.61, 23.239], [8.01, 1.659, 21.149], [4.15, 6.858, 22.753], [8.614, 10.175, 15.902], [9.365, 8.611, 24.712], [3.146, 5.137, 21.057], [6.148, 9.622, 14.415], [4.106, 5.112, 24.714], [6.548, 5.108, 24.763], [4.144, 3.366, 22.753], [7.255, 5.19, 19.349], [5.403, 6.859, 24.339], [6.951, 8.485, 19.267], [2.738, 5.11, 23.237], [9.678, 3.327, 20.563], [1.637, 5.073, 18.916], [4.165, 6.98, 20.622], [6.869, 3.36, 22.949], [0.156, 6.859, 24.334], [8.452, 6.872, 19.075], [0.967, 7.058, 19.303], [10.495, 1.55, 20.493], [5.149, 8.947, 20.059], [9.395, 3.358, 22.755], [9.765, 6.915, 20.649], [3.714, 10.322, 20.556], [7.986, 5.11, 23.238], [6.836, 1.874, 19.461], [9.398, 10.358, 22.755], [1.3, 5.11, 24.76], [0.142, 3.773, 18.438], [9.356, 10.437, 20.572], [1.299, 1.608, 24.766], [6.555, 8.611, 24.764], [6.872, 10.358, 22.947], [5.398, 3.36, 24.337], [1.495, 5.551, 17.053], [9.458, 1.68, 17.449], [6.874, 6.861, 22.952], [5.406, 10.358, 24.337], [1.622, 10.36, 22.95], [4.149, 10.356, 22.756], [6.445, 8.757, 17.374], [9.399, 6.861, 22.752], [5.836, 3.694, 20.081], [2.741, 8.61, 23.239], [2.735, 1.61, 23.24], [4.196, 10.295, 16.78], [8.303, 5.153, 21.115], [1.625, 6.861, 22.945], [0.312, 5.044, 20.613], [0.149, 3.358, 24.339], [1.056, 9.951, 13.026], [7.991, 8.61, 23.24], [1.306, 8.608, 24.762], [2.932, 8.482, 21.159], [4.228, 3.921, 16.707], [3.182, 0.703, 13.684], [1.964, 6.966, 15.717], [6.706, 0.443, 16.035], [2.634, 5.426, 14.413], [1.872, 8.632, 17.277], [4.208, 4.886, 13.945], [6.259, 2.137, 17.476], [5.048, 8.563, 15.836], [2.985, 3.398, 18.896], [8.463, 4.277, 16.643], [2.382, 10.185, 16.406], [1.317, 3.722, 13.555], [2.286, 10.137, 19.263], [0.109, 3.091, 15.268], [6.04, 6.634, 20.086], [4.058, 6.745, 16.19], [4.684, 5.616, 12.444], [10.111, 9.694, 18.466], [3.375, 8.848, 12.257], [1.147, 8.821, 19.015], [2.816, 9.007, 14.869], [9.542, 6.004, 10.894], [4.482, 5.52, 17.353], [0.184, 8.855, 20.665], [3.639, 6.136, 18.777], [6.21, 5.316, 17.57], [9.911, 3.3, 16.882], [7.067, 9.708, 12.471], [3.559, 3.226, 13.524], [9.4, 1.207, 14.082], [9.907, 0.073, 16.942], [7.647, 2.145, 15.058]]}, "run_times": ["melt and quench of 2 cells with the learned potential PET-MAD, 64 runs (177 atoms): 4,263 to 6,006 s each on 4 vCPUs (AMD EPYC).", "r²SCAN relaxation, 127 runs (177 atoms): 154 to 1,325 s each on 16 vCPUs (AMD EPYC, Intel Xeon).", "HSE06 single point, 4 runs (177 atoms): 616 to 988 s each on 16 vCPUs (AMD EPYC, Intel Xeon).", "r²SCAN relaxation (177 atoms): 655 s on 16 vCPUs (Intel Xeon)."]}